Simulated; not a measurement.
{"material": "amorphous SiO₂/largely crystalline HfO₂ with an oxide layer of 75% Sr and 25% Ca", "family": "dipole layers between amorphous silica and largely crystalline hafnia", "design": {"dopant": "Sr", "codopant": "Ca", "share": 25}, "added_cations_1e14_per_cm2": {"Ca": 1.81, "Sr": 5.44}, "method": "Learned potentials made this structure. NEP89 quenched the two films, and PET-MAD relaxed them, and then, with every mass set to 25 u, melted the middle of the stack at 5000 K, held it at 3200 K for 4.5 ps, cooled it to 1400 K in 9 ps and then to 100 K, and relaxed it. r²SCAN at 500 eV (PAW, Γ point, dipole correction) then relaxed it for up to 12 steps, towards 0.12 eV/Å. Atoms tagged 0 stayed where the potentials put them, and those tagged 2 moved as one body. The undoped stacks' and crystalline oxides' values were calculated beforehand in the DFT code, with the same PAW files. A threshold shift is the vacuum step of a blank, which is the same stack with a layer of HfO₂, less this stack's.", "check_against_measurements": "This method missed its check: for six elements, differences between mean shifts were 0.32 V off, where 0.25 was allowed and predicting no change gives 0.44. That supports a large change's direction, and not its size. The other quantities are unchecked. No measured shift was compared for Ca. Measured with Sr alone, in other stacks: the most negative of five caps of unknown dose (Kirsch et al., Applied Physics Letters, 2008), whose shifts were 0.25 to 0.6 V in size (Sivasubramani et al., VLSI Symposium 2007).", "limits": "There is no silicon channel, gate metal or fixed charge, and the layer was put at the interface by hand. The potentials have no explicit long-range electrostatics. PET-MAD's energies favour large dipoles more than r²SCAN's do, so it probably exaggerates differences between layers. The slab's free faces can set its gap. The melt's height is fixed by an assumed volume for each oxide, which the added thickness mostly repeats.", "note": "This is one small glass. Its step scatters from glass to glass by 0.6 to 1.2 V, depending on the layer, so only the mean of many is a prediction. A state's shares are as the DFT code divides it among the atoms, and another division would give other shares.", "zero_of_the_shifts": "The blank only adds HfO₂ to HfO₂, which should shift nothing, yet its vacuum step lies 0.26 ± 0.05 V from that of the stack with no layer, for an unknown cause. So the zero of these shifts is unsure by about that much, and those from the blank were mostly more negative than the measured ones.", "threshold_shift_of_all_cells_V": {"mean": -1.085, "standard_error": 0.088, "cells": 127, "mean_from_the_stack_with_no_layer": -0.816}, "r2SCAN": {"vacuum_step_hafnia_less_silica_eV": 0.71, "slab_gap_eV": 3.287, "highest_filled_state_shares": {"O": 0.94, "Si": 0.0, "Hf": 0.04, "Sr": 0.02, "Ca": 0.0}, "lowest_empty_state_shares": {"O": 0.7, "Si": 0.23, "Hf": 0.0, "Sr": 0.04, "Ca": 0.03}, "threshold_shift_V": -3.096, "largest_force_left_eV_per_angstrom": 0.084, "dopants": {"Ca": {"effective_coordination_number": 3.96, "oxygen_bond_angstrom": 2.326, "share_of_its_oxygens_on_Si": 0.7, "share_of_its_oxygens_on_Hf": 0.3}, "Sr": {"effective_coordination_number": 5.15, "oxygen_bond_angstrom": 2.518, "share_of_its_oxygens_on_Si": 0.68, "share_of_its_oxygens_on_Hf": 0.41}}, "Si_O_Si_bridges": 41, "oxygens_on_one_Si": 14, "O_O_bonds": 0}, "structure_from_the_learned_potentials": {"cell_angstrom": [10.5, 10.5, 29.0], "elements": "O Si Si Si O O O Si O O O Si Si O Si O Si Si Si O Si O O Si O O O Si Si O O O O O Si O O Si O O Si O O O O Si O O Si O O O O Si O Si O O O Si Si O O Si O O O O O O O O Hf O O Hf O O O O Hf O O Hf Hf O Hf O O O Hf O Hf O O O O O Hf O Hf O O O Hf O O Hf O O Hf Hf O O Hf O O O O Hf Hf O O O O Hf O Hf O O Hf O O O Hf O O O Hf O Hf O O Hf O Sr Sr O Sr O O Sr O O Sr Ca O O Sr Ca", "tags": "1110001111100100011011100101100111000101100000110010101100000111001000012121221112122112221111122121211122121111212222112211112222121122222211211111111111111111", "positions_angstrom": [[1.685, 2.959, 10.5], [2.967, 3.835, 11.105], [6.454, 7.298, 9.206], [1.159, 3.825, 5.968], [6.919, 7.622, 5.984], [6.469, 1.469, 6.205], [9.961, 4.06, 9.832], [0.094, 2.727, 10.621], [1.756, 8.38, 12.768], [7.903, 10.42, 11.118], [6.464, 1.351, 15.006], [8.874, 3.632, 6.293], [10.361, 4.846, 8.469], [3.496, 2.85, 12.314], [3.841, 4.795, 5.772], [1.033, 4.197, 7.555], [7.846, 0.888, 6.882], [7.195, 0.824, 10.014], [4.604, 9.679, 9.936], [4.77, 3.497, 5.373], [5.37, 5.388, 14.998], [10.083, 1.345, 9.908], [5.016, 2.614, 16.828], [8.081, 8.376, 6.867], [1.217, 0.791, 8.205], [3.857, 5.726, 14.674], [1.856, 8.238, 7.385], [5.304, 2.422, 15.264], [0.458, 0.04, 9.411], [8.982, 2.022, 6.587], [10.392, 9.069, 8.837], [5.732, 3.817, 14.447], [5.396, 8.263, 9.977], [6.282, 8.732, 16.31], [2.26, 1.358, 7.102], [3.602, 4.779, 7.371], [3.718, 9.927, 8.595], [10.305, 2.11, 13.671], [2.317, 4.683, 5.179], [7.233, 2.368, 10.496], [2.796, 1.949, 13.459], [7.567, 8.204, 8.427], [1.594, 2.268, 5.953], [10.159, 4.002, 5.342], [4.715, 6.122, 5.45], [6.066, 3.047, 6.256], [2.715, 5.312, 11.527], [5.588, 0.431, 9.984], [0.318, 7.854, 7.861], [0.245, 6.421, 8.634], [1.169, 10.094, 10.795], [8.157, 9.908, 6.326], [2.469, 0.444, 12.978], [4.162, 3.597, 8.313], [10.028, 2.731, 12.122], [6.209, 8.27, 14.725], [7.372, 3.883, 5.732], [3.384, 2.216, 7.914], [7.768, 0.681, 8.468], [3.17, 9.232, 7.219], [5.41, 7.195, 6.46], [4.135, 3.815, 9.89], [7.046, 6.225, 10.19], [2.22, 9.682, 12.0], [5.585, 6.609, 7.975], [2.811, 0.039, 6.326], [3.649, 9.464, 11.223], [9.612, 7.793, 6.74], [8.996, 4.578, 7.616], [4.389, 8.449, 6.528], [5.712, 3.369, 7.828], [7.555, 8.893, 14.05], [4.308, 0.1, 23.392], [1.646, 8.947, 16.375], [5.781, 0.101, 22.007], [3.361, 0.083, 19.642], [3.016, 8.857, 23.764], [8.301, 7.099, 21.813], [7.283, 0.177, 18.115], [7.193, 8.913, 20.113], [0.608, 1.86, 18.558], [8.304, 3.6, 21.814], [7.066, 3.596, 18.232], [4.309, 3.6, 23.395], [6.893, 5.353, 22.298], [6.011, 5.285, 16.47], [0.613, 5.371, 18.204], [5.776, 7.101, 22.005], [0.21, 1.85, 23.815], [0.209, 8.851, 23.817], [5.951, 1.751, 18.395], [7.174, 5.321, 20.19], [8.509, 3.587, 19.692], [7.144, 1.834, 20.155], [1.86, 3.555, 18.181], [3.055, 0.101, 21.806], [5.456, 8.849, 23.82], [1.975, 8.827, 19.941], [9.561, 3.6, 23.395], [6.291, 6.597, 14.314], [1.642, 5.354, 22.293], [4.734, 10.497, 17.997], [9.703, 1.821, 20.009], [1.931, 5.354, 20.187], [1.646, 1.852, 22.292], [0.525, 7.103, 22.002], [9.785, 3.391, 18.021], [6.896, 1.85, 22.3], [3.866, 1.79, 14.675], [4.42, 5.107, 19.541], [5.974, 8.817, 18.397], [8.744, 7.202, 19.703], [5.781, 3.601, 22.008], [4.789, 7.16, 18.172], [1.645, 8.853, 22.29], [0.53, 0.102, 22.001], [0.207, 5.352, 23.818], [5.454, 5.352, 23.821], [2.041, 0.353, 18.172], [3.091, 3.621, 19.748], [9.558, 7.101, 23.394], [8.307, 0.094, 21.814], [1.876, 1.865, 20.209], [9.757, 8.97, 19.939], [4.396, 1.98, 19.646], [8.611, 0.085, 19.7], [3.053, 3.603, 21.811], [9.563, 0.098, 23.394], [8.267, 5.353, 23.768], [8.27, 1.853, 23.769], [0.819, 8.934, 18.172], [3.013, 5.356, 23.764], [9.187, 2.844, 14.542], [10.086, 7.296, 18.13], [6.894, 8.851, 22.298], [3.049, 7.11, 21.808], [0.528, 3.603, 22.002], [3.017, 1.853, 23.763], [4.306, 7.102, 23.393], [5.457, 1.85, 23.82], [3.31, 7.072, 19.61], [0.221, 5.392, 16.307], [8.267, 8.85, 23.771], [6.062, 5.539, 18.438], [9.852, 0.556, 13.647], [8.319, 10.439, 15.836], [8.55, 4.436, 16.085], [4.726, 8.728, 14.243], [4.031, 7.075, 12.46], [9.663, 5.33, 19.709], [2.092, 6.842, 18.052], [9.295, 9.084, 12.403], [9.991, 0.149, 17.95], [4.47, 8.868, 19.902], [1.858, 6.806, 15.356], [7.323, 4.222, 9.467], [1.364, 2.5, 13.997], [7.353, 7.116, 18.266], [7.48, 1.844, 12.87], [3.624, 10.017, 15.88]]}, "structure_after_r2SCAN": {"cell_angstrom": [10.5, 10.5, 29.0], "elements": "O Si Si Si O O O Si O O O Si Si O Si O Si Si Si O Si O O Si O O O Si Si O O O O O Si O O Si O O Si O O O O Si O O Si O O O O Si O Si O O O Si Si O O Si O O O O O O O O Hf O O Hf O O O O Hf O O Hf Hf O Hf O O O Hf O Hf O O O O O Hf O Hf O O O Hf O O Hf O O Hf Hf O O Hf O O O O Hf Hf O O O O Hf O Hf O O Hf O O O Hf O O O Hf O Hf O O Hf O Sr Sr O Sr O O Sr O O Sr Ca O O Sr Ca", "tags": "1110001111100100011011100101100111000101100000110010101100000111001000012121221112122112221111122121211122121111212222112211112222121122222211211111111111111111", "positions_angstrom": [[1.727, 3.073, 10.473], [3.002, 3.961, 11.084], [6.472, 7.267, 9.198], [1.159, 3.825, 5.968], [6.919, 7.622, 5.984], [6.469, 1.469, 6.205], [9.957, 4.075, 9.836], [0.147, 2.777, 10.634], [1.79, 8.482, 12.792], [8.04, 10.196, 10.965], [6.567, 1.699, 15.22], [8.874, 3.632, 6.293], [10.361, 4.846, 8.469], [3.532, 3.009, 12.298], [3.841, 4.795, 5.772], [1.033, 4.197, 7.555], [7.846, 0.888, 6.882], [7.265, 0.715, 10.031], [4.625, 9.649, 9.922], [4.77, 3.497, 5.373], [5.606, 5.705, 14.866], [10.139, 1.388, 9.935], [5.048, 3.094, 16.813], [8.081, 8.376, 6.867], [1.217, 0.791, 8.205], [4.072, 6.065, 14.67], [1.856, 8.238, 7.385], [5.379, 2.782, 15.272], [0.467, 0.052, 9.427], [8.982, 2.022, 6.587], [10.392, 9.069, 8.837], [5.78, 4.1, 14.33], [5.4, 8.221, 9.968], [6.582, 8.952, 16.128], [2.26, 1.358, 7.102], [3.602, 4.779, 7.371], [3.718, 9.927, 8.595], [10.409, 2.021, 13.584], [2.317, 4.683, 5.179], [7.309, 2.208, 10.644], [2.907, 2.064, 13.442], [7.567, 8.204, 8.427], [1.594, 2.268, 5.953], [10.159, 4.002, 5.342], [4.715, 6.122, 5.45], [6.066, 3.047, 6.256], [2.79, 5.46, 11.449], [5.646, 0.366, 10.0], [0.318, 7.854, 7.861], [0.245, 6.421, 8.634], [1.221, 10.116, 10.787], [8.157, 9.908, 6.326], [2.679, 0.556, 12.901], [4.162, 3.597, 8.313], [10.115, 2.833, 12.141], [6.332, 8.61, 14.556], [7.372, 3.883, 5.732], [3.384, 2.216, 7.914], [7.768, 0.681, 8.468], [3.17, 9.232, 7.219], [5.41, 7.195, 6.46], [4.175, 3.854, 9.879], [7.074, 6.173, 10.15], [2.279, 9.77, 12.012], [5.585, 6.609, 7.975], [2.811, 0.039, 6.326], [3.668, 9.451, 11.197], [9.612, 7.793, 6.74], [8.996, 4.578, 7.616], [4.389, 8.449, 6.528], [5.712, 3.369, 7.828], [7.6, 9.342, 13.809], [4.612, 0.343, 23.181], [1.688, 9.238, 16.16], [6.084, 0.344, 21.796], [3.646, 0.333, 19.446], [3.32, 9.101, 23.553], [8.605, 7.342, 21.602], [7.541, 0.411, 17.937], [7.484, 9.159, 19.916], [0.898, 2.096, 18.372], [8.608, 3.843, 21.603], [7.355, 3.823, 17.991], [4.612, 3.844, 23.184], [7.196, 5.596, 22.087], [6.469, 5.614, 16.215], [0.871, 5.59, 18.001], [6.08, 7.345, 21.794], [0.513, 2.093, 23.604], [0.513, 9.095, 23.606], [6.207, 2.011, 18.164], [7.46, 5.554, 19.958], [8.786, 3.813, 19.49], [7.421, 2.083, 19.918], [2.125, 3.795, 17.987], [3.359, 0.345, 21.595], [5.76, 9.092, 23.609], [2.26, 9.072, 19.75], [9.864, 3.843, 23.184], [6.409, 6.948, 14.048], [1.946, 5.598, 22.082], [5.0, 10.757, 17.78], [9.999, 2.065, 19.827], [2.228, 5.598, 19.96], [1.95, 2.096, 22.08], [0.828, 7.347, 21.791], [10.062, 3.607, 17.832], [7.2, 2.094, 22.089], [3.996, 2.014, 14.648], [4.708, 5.343, 19.308], [6.244, 9.056, 18.215], [9.011, 7.431, 19.506], [6.084, 3.845, 21.797], [5.063, 7.39, 17.953], [1.948, 9.096, 22.079], [0.833, 0.345, 21.79], [0.511, 5.595, 23.606], [5.758, 5.595, 23.61], [2.335, 0.574, 17.942], [3.396, 3.859, 19.53], [9.862, 7.344, 23.183], [8.61, 0.338, 21.603], [2.182, 2.092, 19.988], [10.04, 9.212, 19.723], [4.7, 2.211, 19.465], [8.881, 0.337, 19.512], [3.357, 3.846, 21.599], [9.867, 0.342, 23.183], [8.571, 5.596, 23.557], [8.573, 2.096, 23.558], [1.04, 9.16, 18.034], [3.317, 5.6, 23.553], [9.287, 2.512, 14.607], [10.338, 7.517, 17.933], [7.198, 9.094, 22.087], [3.353, 7.354, 21.597], [0.832, 3.846, 21.791], [3.321, 2.097, 23.552], [4.609, 7.346, 23.182], [5.761, 2.094, 23.609], [3.581, 7.298, 19.391], [0.413, 5.591, 16.105], [8.571, 9.094, 23.56], [6.349, 5.774, 18.217], [10.103, 0.46, 13.357], [8.636, 10.657, 15.81], [8.819, 4.44, 15.905], [4.837, 9.075, 14.144], [4.175, 7.206, 12.434], [9.945, 5.556, 19.505], [2.342, 7.111, 17.832], [9.491, 8.938, 12.317], [10.249, 0.403, 17.775], [4.75, 9.111, 19.684], [1.994, 7.112, 15.208], [7.309, 4.094, 9.634], [1.437, 2.484, 13.982], [7.614, 7.371, 18.087], [7.461, 1.303, 12.97], [3.668, 10.321, 15.857]]}, "run_times": ["melt and quench of 2 cells with the learned potential PET-MAD, 64 runs (160 atoms): 2,532 to 5,174 s each on 4 vCPUs (AMD EPYC, Intel Xeon).", "r²SCAN relaxation, 127 runs (160 atoms): 103 to 1,049 s each on 16 vCPUs (AMD EPYC, Intel Xeon).", "HSE06 single point, 4 runs (160 atoms): 415 to 643 s each on 16 vCPUs (AMD EPYC)."]}